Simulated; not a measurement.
{"title": "Ta dissolved in TiAl₃", "series": ["Guests in TiAl₃, on the Al site", "Guests in TiAl₃, on the Ti site", "Ta in intermetallic compounds, on a host atom's site"], "method": "Plane-wave PAW DFT in our DFT code, in a neutral periodic cell of the ideal crystal, of fixed size, at 0 K, with no zero-point energy or spin–orbit coupling. The learned potential PET-MAD-S 1.6 proposed starting structures, and gives none of the values. r²SCAN relaxed them with quicker settings: a 2×2×2 k-mesh, a smearing of 0.2 eV, coarser grids, larger cores for a host's late metals, and plane waves that fade out around 390 eV. r²SCAN's energies are single points at those structures, on a 6×6×5 mesh (interpolated from a coarser one) with that cutoff at 390 eV and a search for lower electronic and magnetic states, and are extrapolated from a smearing of 0.1 eV to none. PBEsol, RPBE and optB86b-vdW gave single points on the coarse mesh, with spin only where r²SCAN has moments and with those structures stretched to each one's own lattice, and take r²SCAN's correction for the mesh. As a second code, VASP repeated r²SCAN's single points on the coarse mesh, at 600 eV and with its own PAW datasets, and takes the same correction. It's left out where its run seems to have lost the guest's moment, or didn't converge. Tantalum has 13 valence electrons.", "definitions": "A solution energy is that of putting one guest atom in the crystal, and is positive where that costs energy. The guest comes from body-centred cubic Ta. A removed host atom goes to a reservoir at either of two limits. Each is where the host meets that pure element (hexagonal close-packed Ti; face-centred cubic Al) or, if that comes first, where the other element's vacancies cost nothing. Each method has its own limits, which are named as in r²SCAN. These are outer bounds, which ignore antisites, the host's other compounds and any that the guest would form. A relaxation volume is by how much the defect would swell the crystal at a fixed shape (which the bulk modulus also assumes), from the cell's pressure. The strain energy is roughly what that swelling would take off the solution energy, and hasn't been taken off. A route's highest saddle includes the making of any vacancy, and so is its activation energy in equilibrium, along its easiest direction. Routes and sites that aren't listed aren't compared, and may be lower.", "known_errors": "These solution energies haven't been checked against measurements. In compounds, activation energies were on average 51% off the measured ones, and 9 of 10 were too high. That misses our mark for the values. In tests, a final mesh 1.6 times as dense moved 9 solution energies by 0.03 eV on average (0.9% of their size, and 0.06 eV at most). Cells of twice the size moved 15 solution energies by 0.05 eV on average (1.4% of their size, and 0.19 eV at most). VASP in our DFT code's place moved 9 solution energies by 0.01 eV on average (0.3% of their size, and 0.03 eV at most).", "doubts": ["Some of these results are doubtful; see the notes after them."], "host": {"name": "TiAl₃", "structure": "TiAl₃ type", "space_group": "I4/mmm (139)", "r²SCAN lattice constants, Å": [3.825, 3.825, 8.56], "r²SCAN bulk modulus, GPa": 115, "supercell": "108 sites, at least 11.48 Å from their images", "formation energy, eV per atom": {"r²SCAN": -0.43, "PBEsol": -0.4, "RPBE": -0.39, "optB86b-vdW": -0.4, "r²SCAN in VASP": -0.43}, "r²SCAN mean Bader charges, e": {"Ti": 0.9, "Al": -0.3}, "r²SCAN chemical potentials, in eV from the pure elements'": {"Ti-rich": {"Ti": 0.0, "Al": -0.58}, "Al-rich": {"Ti": -1.74, "Al": 0.0}}}, "sites": {"on the Ti site": {"solution energy, eV": {"against pure Ti": {"r²SCAN": 0.18, "PBEsol": 0.25, "RPBE": 0.22, "optB86b-vdW": 0.26, "r²SCAN in VASP": 0.19}, "Ti-rich": {"r²SCAN": 0.18, "PBEsol": 0.25, "RPBE": 0.22, "optB86b-vdW": 0.26, "r²SCAN in VASP": 0.19}, "Al-rich": {"r²SCAN": -1.55, "PBEsol": -1.37, "RPBE": -1.33, "optB86b-vdW": -1.35, "r²SCAN in VASP": -1.55}}, "agreement": "r²SCAN, PBEsol, RPBE and optB86b-vdW put its value against pure Ti from 0.18 to 0.26 eV, a spread of 44% of r²SCAN's value.", "in r²SCAN": {"guest's nearest atoms' distances, Å": {"Al": [2.72, 2.72, 2.72, 2.72, 2.87, 2.87, 2.87, 2.87, 2.87, 2.88, 2.88, 2.88]}, "guest's Bader charge, e": -0.96, "guest's Bader volume, Å³": 23.2, "guest's moment, μB": 0.0, "relaxation volume, Å³": -0.1, "those distances in the perfect crystal, Å": {"Al": [2.71, 2.71, 2.71, 2.71, 2.87, 2.87, 2.87, 2.87, 2.87, 2.87, 2.87, 2.87]}, "guest's distance from the site, Å": 0.0, "largest move of a host atom, Å": 0.02, "strain energy of the fixed cell, eV": 0.0, "atoms around the guest (x y z from it, Å)": "Al 1.92 -1.92 0.00; Al 1.92 1.92 0.00; Al -1.92 -1.92 0.00; Al -1.92 1.92 0.00; Al 1.91 0.00 2.15; Al 0.00 -1.91 2.15; Al 0.00 1.91 2.15; Al -1.91 0.00 2.15; Al 0.00 -1.91 -2.15; Al 0.00 1.91 -2.15; Al -1.91 0.00 -2.15; Al 1.91 0.00 -2.15"}}, "on the Al site": {"solution energy, eV": {"against pure Al": {"r²SCAN": 0.66, "PBEsol": 0.72, "RPBE": 0.67, "optB86b-vdW": 0.71, "r²SCAN in VASP": 0.65}, "Ti-rich": {"r²SCAN": 0.08, "PBEsol": 0.19, "RPBE": 0.15, "optB86b-vdW": 0.17, "r²SCAN in VASP": 0.08}, "Al-rich": {"r²SCAN": 0.66, "PBEsol": 0.72, "RPBE": 0.67, "optB86b-vdW": 0.71, "r²SCAN in VASP": 0.65}}, "agreement": "r²SCAN, PBEsol, RPBE and optB86b-vdW put its value against pure Al from 0.66 to 0.72 eV, a spread of 9% of r²SCAN's value.", "in r²SCAN": {"guest's nearest atoms' distances, Å": {"Ti": [2.77, 2.77, 2.77, 2.77], "Al": [2.87, 2.87, 2.87, 2.87, 2.87, 2.87, 2.87, 2.87]}, "guest's Bader charge, e": -0.57, "guest's Bader volume, Å³": 21.6, "guest's moment, μB": 0.0, "relaxation volume, Å³": 3.2, "those distances in the perfect crystal, Å": {"Ti": [2.71, 2.71, 2.71, 2.71], "Al": [2.87, 2.87, 2.87, 2.87, 2.87, 2.87, 2.87, 2.87]}, "guest's distance from the site, Å": 0.0, "largest move of a host atom, Å": 0.07, "strain energy of the fixed cell, eV": 0.0, "atoms around the guest (x y z from it, Å)": "Ti -1.96 -1.96 0.00; Ti 1.96 1.96 0.00; Ti 1.96 -1.96 0.00; Ti -1.96 1.96 0.00; Al 0.00 -1.94 -2.11; Al 1.94 0.00 -2.11; Al 0.00 1.94 -2.11; Al -1.94 0.00 -2.11; Al 0.00 -1.94 2.12; Al 1.94 0.00 2.12; Al -1.94 0.00 2.12; Al 0.00 1.94 2.12", "each Wyckoff site's energy over the lowest, with the quicker settings, eV": [["2b", 0.0], ["4d", 0.69]]}}}, "compared": {"Ti-rich": {"lowest of these sites": {"r²SCAN": "Al site", "PBEsol": "Al site", "RPBE": "Al site", "optB86b-vdW": "Al site", "r²SCAN in VASP": "Al site"}, "each route's highest saddle over the guest on its lowest site, eV": {"by Al vacancies": {"r²SCAN": 3.17, "PBEsol": 2.98, "RPBE": 2.75, "optB86b-vdW": 2.84, "r²SCAN in VASP": 3.18}}}, "Al-rich": {"lowest of these sites": {"r²SCAN": "Ti site", "PBEsol": "Ti site", "RPBE": "Ti site", "optB86b-vdW": "Ti site", "r²SCAN in VASP": "Ti site"}, "each route's highest saddle over the guest on its lowest site, eV": {"by Al vacancies": {"r²SCAN": 5.95, "PBEsol": 5.61, "RPBE": 5.27, "optB86b-vdW": 5.44, "r²SCAN in VASP": 5.95}}}}, "notes_on_the_results": {"doubts": ["The route by Al vacancies has doubts, which its own record lists."]}, "run_times": ["r²SCAN relaxation of the perfect supercell, in our DFT code (108 atoms): 36 s on 16 vCPUs (AMD EPYC).", "r²SCAN single points at the full cutoff, on the fine mesh with a search for lower electronic states, and on the coarse mesh, in our DFT code, 3 runs (108 atoms): 503 to 639 s each on 16 vCPUs (AMD EPYC).", "single points in PBEsol, RPBE, optB86b-vdW, in our DFT code, 3 runs (108 atoms): 72 to 82 s each on 8 vCPUs (AMD EPYC).", "relaxations of a reference crystal or molecule in each functional, in our DFT code, 8 runs (1 to 4 atoms): 5 to 43 s each on 8 vCPUs (AMD EPYC).", "a search for single sites' forms with the learned potential PET-MAD-S 1.6, which only proposes structures, 2 runs (108 atoms): 61 to 101 s each on 4 vCPUs (AMD EPYC).", "r²SCAN relaxations of one site, in our DFT code, 2 runs (108 atoms): 119 to 272 s each on 8 vCPUs (AMD EPYC)."]}